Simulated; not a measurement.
{"formula": "Pd5AuSb", "space_group": "P4/mmm", "property": "Bader charges", "method": {"name": "r²SCAN, with Bader's analysis of the density", "program": "our DFT code", "known_error": "In our tests on over 100 crystals, our DFT code's and VASP's mean charges of an element differed by 0.01 e in the median, and by about 0.3 e at most, in perchlorates, where our DFT code's match a calculation with all the electrons."}, "notes": ["Sites are numbered by element in the order of the structure's list, and are given only where an element's atoms differ by 0.05 e or more.", "A Bader charge is not an oxidation state: in a salt it's usually smaller, and in an alloy it also counts how the atoms share the space.", "Our own script averages the atoms' charges, and gives any maximum of the density on a bond between two like atoms of a non-metal or metalloid to those atoms.", "Electrons between the atoms, as in an electride, count as an atom's unless the density has a maximum there.", "The values leave out spin–orbit coupling."], "values": {"mean_charges_e": {"Pd": -0.11, "Au": -0.18, "Sb": 0.74}, "charges_of_unlike_sites_e": {"Pd1": -0.02, "Pd2": -0.13}, "mean_basin_volumes_Å3": {"Pd": 16.8, "Au": 17.9, "Sb": 17.6}}, "structure": {"cell": {"a": 4.015, "c": 7.398}, "sites": [["Pd", "1a", 0, 0, 0], ["Pd", "4i", 0, 0.5, 0.2703], ["Au", "1c", 0.5, 0.5, 0], ["Sb", "1b", 0, 0, 0.5]], "relaxed_in": "r²SCAN", "starting_structure": "a calculated one from the Alexandria database"}, "ground_state": {"method": "r²SCAN", "program": "our DFT code", "energy_above_hull_meV_per_atom": 37, "magnetic_order": "none"}, "run_times": {"this_property": ["Our DFT code, r²SCAN single point with Bader charges (7 atoms, 720 k-points): 16 s on 4 vCPUs (AMD EPYC)."]}}